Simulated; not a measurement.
{"material": "A free film of antipolar orthorhombic (Pbca) Hf0.5Zr0.5O2 with (100) faces, 6 layers of cations thick, at its crystal's own lattice, with 2 × (HF taken up) on each face of the cell", "series": ["A free film of antipolar orthorhombic (Pbca) Hf0.5Zr0.5O2 with (100) faces, 6 layers of cations thick, at its crystal's own lattice, with both faces ended alike. What changes is the ending.", "A free film of Hf0.5Zr0.5O2 with faces that come from the fluorite cube's {100}, 6 layers of cations thick, at its crystal's own lattice, with 2 × (HF taken up) on each face of the cell. What changes is the phase and its face.", "A free film of a compound in the phase antipolar orthorhombic (Pbca) with (100) faces, 6 layers of cations thick, at its crystal's own lattice, with 2 × (HF taken up) on each face of the cell. What changes is the compound.", "A free film of antipolar orthorhombic (Pbca) Hf0.5Zr0.5O2 with (100) faces, 6 layers of cations thick, at its crystal's own lattice, with n × (HF taken up) on each face of the cell. What changes is the number n."], "method": "Plane-wave PAW DFT in VASP 6.6.1, with static nuclei and a 600 eV cutoff, on a neutral periodic film of Hf6Zr6O24F4H4 with 14 Å of vacuum and a dipole correction. It was cut from the crystal's r²SCAN+rVV10 structure (indexed on a cell of 10.023, 5.238 and 5.063 Å at 90.0°, 90.0° and 90.0°), with a face of 5.063 × 5.238 Å at 90.0°. Hf and Zr fill alternate planes, which cross the film. Energies are on a 2×2 k-mesh that is shifted off Γ. Levels are on a 2×2 one with Γ, which can miss a band's edge, and so are HSE06's energies, as differences from r²SCAN+rVV10's. One-shot HSE06 is HSE06's energy and levels on r²SCAN+rVV10's orbitals, without self-consistency. There is no vibrational energy, substrate or electrode. The learned potential PET-MAD, with an electrostatic term of ours, relaxed 483 arrangements of a face on 1 cut of the crystal, with the inside held, and then 21 whole films. It also relaxed 1 start made from the forms that like films take at another thickness or strain, in a smaller cell or in a like compound, or from its own with Hf and Zr exchanged. This film comes from such a start. With steps from PET-MAD, r²SCAN+rVV10 relaxed 2 structures, and this is the lowest that keeps the phase. The others ended +0.24 eV from it. No larger cell was searched, and no other phase unless this film or a like one fell into it. Every atom was free, with no symmetry. The other functionals' values are single points on that structure and on its crystal's. By our own marks, a film keeps its phase if at most a twentieth of its middle layers' bonds break, as few are new, and as vectors they lie within 0.35 Å of the crystal's on average. A bond that moves by over 1.2 Å counts as broken.", "known_errors": ["We have no measured energy for this sort of ending.", "The crystals' ionisation energies in HSE06, one-shot or self-consistent, against 9 from photoemission on oxides and GaN: 7% off on average (our mark is 10%), and 3 are too large in size; the changes between them are 71% off (mark 50%), and 24 of 27 go the right way. This missed our marks.", "A search with twice the effort, from another seed, found a lower form, by over 0.02 J/m², in 3 of 34 films with an ending or moved ions that keep their phase. The largest gain was 0.09 J/m², or 8% of their mean surface energy.", "The records give the forms so found, but a film with no such start may have missed as much.", "With hydrogen on the faces, the levels depend on which of several nearly tied arrangements is lowest. In 33 of our first 94 watered films with several forms, those within 0.1 eV of each other differed by over 0.5 eV in the vacuum's step, and by up to 1.9 eV, or 30% of an ionisation energy.", "In PBEsol, Quantum ESPRESSO's energies for each area differ from VASP's by 1.1% on average, in 82 of our bare films.", "On average over the 306 of our bare Hf0.5Zr0.5O2 films that had both, one-shot HSE06 differs from self-consistent HSE06 by 0.2% in the energy for each area, +0.05 eV (+0.6%) in the ionisation energy and +0.13 eV (+2.4%) in the gap."], "doubts": ["Some of these results are doubtful; see the notes after them."], "thickness_at_the_crystal's_density_nm": 1.5, "r²SCAN+rVV10_phase": "Of the 44 bonds that its middle has as cut, it has broken 0, and it has made 0 new. As vectors they lie 0.01 Å from the crystal's. The coordination there is 6.9. So it keeps its phase.", "energies": {"about": "The film's energy over that of its crystal and the gases, for the area of its two faces, so it's their mean. The cell takes up 4 HF, as free molecules at 0 K.", "surface_energy_J_per_m2": {"r²SCAN+rVV10": -0.898, "r²SCAN": -1.002, "PBEsol": -0.849, "LDA": -1.085, "one-shot HSE06": -0.872, "HSE06": -0.877}, "the_compound's_usual_phase": "monoclinic (P2₁/c)", "the_film's_energy_over_that_phase's_crystal_and_the_gases_meV_per_cation": {"r²SCAN+rVV10": -226.2, "r²SCAN": -235.6, "PBEsol": -193.3, "LDA": -272.4, "one-shot HSE06": -185.9, "HSE06": -186.6}, "its_own_crystal's_part_of_that_meV_per_cation": {"r²SCAN+rVV10": 21.6, "r²SCAN": 40.9, "PBEsol": 40.9, "LDA": 26.8, "one-shot HSE06": 54.8, "HSE06": 55.4}, "coverage": "7.54 × (HF taken up) per nm²", "energy_of_the_change_from_the_bare_film_eV": {"for": "each (HF taken up)", "r²SCAN+rVV10": -2.593, "r²SCAN": -2.473, "PBEsol": -2.217, "LDA": -2.596, "one-shot HSE06": -2.252, "HSE06": -2.252, "methods_agree_on_the_sign": "yes"}}, "r²SCAN+rVV10_stress": {"about": "The film's stress beyond its crystal's, as the mean of its two faces. It's positive where a face would shrink, and x is along the cell's first axis.", "surface_stress_N_per_m": {"xx": -0.16, "yy": -0.37, "xy": 0.12}}, "levels_eV": {"the_top's_vacuum_over_the_bottom's": {"r²SCAN+rVV10": 0.01, "r²SCAN": 0.01, "PBEsol": 0.01, "LDA": 0.01, "HSE06": 0.01}, "about_the_edges": "Against the vacuum beside each face. The film's own edges are its last filled and first empty levels, wherever in the film they lie. The crystal's edges are those of the bulk, placed by the mean potential at the middle layers' cations, so they leave out surface states and confinement.", "the_film's_own_edges": {"r²SCAN+rVV10": {"top": {"ionisation_energy": 6.9, "electron_affinity": 2.39}, "bottom": {"ionisation_energy": 6.89, "electron_affinity": 2.38}, "gap": 4.51}, "one-shot HSE06": {"top": {"ionisation_energy": 7.67, "electron_affinity": 1.91}, "bottom": {"ionisation_energy": 7.66, "electron_affinity": 1.9}, "gap": 5.76}, "HSE06": {"top": {"ionisation_energy": 7.67, "electron_affinity": 2.01}, "bottom": {"ionisation_energy": 7.66, "electron_affinity": 2.0}, "gap": 5.66}}, "the_crystal's_edges": {"r²SCAN+rVV10": {"top": {"ionisation_energy": 7.0, "electron_affinity": 2.52}, "bottom": {"ionisation_energy": 6.98, "electron_affinity": 2.51}, "gap": 4.48}, "one-shot HSE06": {"top": {"ionisation_energy": 7.75, "electron_affinity": 2.05}, "bottom": {"ionisation_energy": 7.74, "electron_affinity": 2.04}, "gap": 5.71}, "HSE06": {"top": {"ionisation_energy": 7.76, "electron_affinity": 2.14}, "bottom": {"ionisation_energy": 7.74, "electron_affinity": 2.13}, "gap": 5.62}}, "change_in_the_crystal's_ionisation_energy_from_the_bare_film_as_the_faces'_mean": {"r²SCAN+rVV10": -0.85, "one-shot HSE06": -0.85, "HSE06": -0.84, "methods_agree_on_the_sign": "yes"}}, "r²SCAN+rVV10_structure": {"about": "Coordinations are Hoppe's effective ones, with their weighted bond lengths. An anion's charge is Bader's, with its hydrogens'. A face's anions are those down to 1.2 Å under its outer layer of cations.", "space_group_within_0.05_A": "Pc", "its_cut_leaves_two_like_faces": true, "the_crystal": {"coordination": 6.9, "bond_A": 2.141, "bader_charge_e": 2.67, "anions": ["8 O on 3 cations at 2.11 Å, -1.33 e", "8 O on 4 cations at 2.18 Å, -1.34 e"]}, "layers_of_cations_from_the_top": {"coordination": [6.9, 6.9, 6.9, 6.9, 6.9, 6.9], "bond_A": [2.122, 2.141, 2.142, 2.142, 2.141, 2.121], "bader_charge_e": [2.73, 2.67, 2.67, 2.67, 2.67, 2.73]}, "spacings_between_them_A": [2.691, 2.326, 2.701, 2.325, 2.691], "their_changes_from_the_crystal's_percent": [-0.3, 0.6, 0.1, 0.6, -0.3], "each_face's_anions_and_any_foreign_ones_inside": {"top": ["2 F on 2 cations at 2.15 Å, -0.78 e", "2 O on 3 cations at 2.09 Å, -1.31 e", "2 OH on 2 cations at 2.14 Å, -0.64 e"], "bottom": ["2 F on 2 cations at 2.15 Å, -0.78 e", "2 O on 3 cations at 2.09 Å, -1.31 e", "2 OH on 2 cations at 2.14 Å, -0.64 e"]}, "cell_A": [[5.063, 0.0, 0.0], [0.0, 5.238, 0.0], [0.0, 0.0, 30.1]], "fractional_positions": {"H": "0.1505 0.5697 0.7669; 0.6514 0.9264 0.7669; 0.6504 0.4257 0.2331; 0.1496 0.0703 0.2331", "O": "0.5306 0.8083 0.7532; 0.0320 0.6895 0.7530; 0.8872 0.8607 0.6788; 0.3851 0.6416 0.6782; 0.3853 0.1358 0.6557; 0.8872 0.3685 0.6547; 0.0081 0.7568 0.5907; 0.5045 0.7365 0.5906; 0.0032 0.2352 0.5764; 0.4994 0.2585 0.5762; 0.6311 0.8769 0.5139; 0.1334 0.6271 0.5128; 0.1333 0.1271 0.4873; 0.6311 0.3769 0.4862; 0.4991 0.7585 0.4239; 0.0029 0.7352 0.4238; 0.5042 0.2364 0.4095; 0.0078 0.2569 0.4094; 0.8865 0.8687 0.3455; 0.3845 0.6355 0.3445; 0.3844 0.1414 0.3219; 0.8864 0.3609 0.3213; 0.0311 0.1899 0.2470; 0.5297 0.3078 0.2469", "F": "0.4442 0.2833 0.7406; 0.9489 0.2092 0.7401; 0.9488 0.7095 0.2601; 0.4441 0.7828 0.2597", "Hf": "0.2377 0.9640 0.7118; 0.2501 0.4640 0.6220; 0.2583 0.9626 0.5451; 0.2581 0.4626 0.4550; 0.2497 0.9639 0.3781; 0.2372 0.4638 0.2883", "Zr": "0.7358 0.5302 0.7114; 0.7504 0.0293 0.6224; 0.7580 0.5309 0.5448; 0.7578 0.0309 0.4554; 0.7500 0.5294 0.3778; 0.7354 0.0303 0.2887"}}, "notes_on_the_results": {"doubts": ["It lies on another cut of the crystal than the one that breaks the fewest bonds, on which it ended higher or left its phase. Like films may lie on either cut, and a difference between them can be mainly due to that.", "The bare film that its change counts from lies on another cut of the crystal, so that change includes rearranging the film from one cut to the other.", "The bare film that its change counts from is only metastable, 0.36 J/m² over one that has left the phase, in r²SCAN+rVV10."]}, "run_times": ["a crystal's r²SCAN+rVV10 relaxation in VASP, with steps from PET-MAD, 2 runs (12 to 24 atoms): 255 to 776 s each on 16 vCPUs (AMD EPYC).", "a search of the faces with the learned potential PET-MAD, 5 runs (36 to 44 atoms): 137 to 225 s each on 16 vCPUs (AMD EPYC, Intel Xeon).", "a film's r²SCAN+rVV10 relaxation in VASP, with steps from PET-MAD, 6 runs (36 to 44 atoms): 265 to 788 s each on 16 vCPUs (AMD EPYC, Intel Xeon).", "relaxations with the learned potential PET-MAD, 8 runs (36 to 44 atoms): 30 to 100 s each on 8 vCPUs (AMD EPYC, Intel Xeon).", "a film's single points in VASP, in r²SCAN+rVV10, r²SCAN, PBEsol and the LDA, with Bader's charges by critic2, 2 runs (36 to 44 atoms): 488 to 619 s each on 16 vCPUs (AMD EPYC, Intel Xeon).", "a film's one-shot HSE06 single point in VASP, after one in r²SCAN+rVV10, 2 runs (36 to 44 atoms): 341 to 372 s each on 16 vCPUs (Intel Xeon).", "a film's HSE06 single point in VASP, after one in r²SCAN+rVV10, 2 runs (36 to 44 atoms): 1,711 to 2,075 s each on 32 vCPUs (Intel Xeon).", "a crystal's single points in VASP, in r²SCAN+rVV10, r²SCAN, PBEsol and the LDA, with Bader's charges by critic2 (24 atoms): 262 s on 8 vCPUs (Intel Xeon).", "a crystal's one-shot HSE06 single point in VASP, after one in r²SCAN+rVV10, 2 runs (24 atoms): 183 to 281 s each on 16 vCPUs (AMD EPYC, Intel Xeon).", "a crystal's HSE06 single point in VASP, after one in r²SCAN+rVV10, 3 runs (12 to 24 atoms): 929 to 4,930 s each on 32 vCPUs (AMD EPYC).", "a crystal's single points in VASP, in r²SCAN+rVV10, r²SCAN, PBEsol and the LDA, with Bader's charges by critic2, 2 runs (12 to 24 atoms): 322 to 505 s each on 16 vCPUs (AMD EPYC).", "a crystal's one-shot HSE06 single point in VASP, after one in r²SCAN+rVV10 (12 atoms): 210 s on 8 vCPUs (AMD EPYC).", "a molecule's r²SCAN+rVV10 relaxation in VASP, and its single points in the other functionals (2 atoms): 496 s on 16 vCPUs (AMD EPYC)."]}